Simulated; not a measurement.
{"formula": "La2GeSi2", "space_group": "C2/m", "property": "band gap", "method": {"name": "HSE06, without phonons or spin–orbit coupling", "program": "dft", "known_error": "In our tests HSE06 closed several narrow gaps, of up to 0.3 eV, and an optical one of 0.75 eV. A zero can also be false where the real crystal has a lower symmetry."}, "structure": {"cell": {"a": 11.234, "b": 4.399, "c": 10.86, "beta": 115.52}, "sites": [["La", "4i", 0.1056, 0, 0.4029], ["La", "4i", 0.2921, 0, 0.8602], ["Ge", "4i", 0.4405, 0, 0.1912], ["Si", "4i", 0.0231, 0, 0.9052], ["Si", "4i", 0.3896, 0, 0.3938]], "relaxed_in": "r²SCAN", "starting_structure": "a calculated one from the Alexandria database"}, "values": {"band_gap_eV": 0.0}, "ground_state": {"method": "r²SCAN", "program": "dft", "energy_above_hull_meV_per_atom": 80, "band_gap_eV": 0.0, "magnetic_order": "none"}, "run_times": {"this_property": ["HSE06 single point with band energies (10 atoms, 100 k-points, bands at 10 k-points): 30 s on 16 vCPUs (AMD EPYC)."]}}